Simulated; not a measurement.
{"formula": "SrLa2Al2O7", "space_group": "I4/mmm", "property": "point defect", "of": {"defect": "La on Sr's site"}, "method": {"name": "r²SCAN supercell at one k-point, searched from several starting structures in PBEsol, corrected for its size, and set against HSE06's band edges", "program": "VASP 6.6.1, with our DFT code for the band edges and the permittivity, and pydefect 0.10.1 for the correction"}, "notes": ["Charges from +1 to −1 were calculated, in a supercell of 108 atoms whose images lie 11.3 Å apart. There, at one mean-value k-point, away from Γ, VASP relaxed ten defect structures with PBEsol, and then, with r²SCAN, the best at each charge that the defect held. A relaxation stops, often at its first step in the second functional, once it is predicted to gain under 4 meV more in the first or 8 meV in the second, and that gain is counted. One that runs out of steps may have up to 50 meV left. The size correction (after Kumagai and Oba) uses a static permittivity of 20 to 26 by axis.", "The remaining notes are on the crystal's structure and ground state.", "The gap in r²SCAN is typically 20 to 30% too narrow, by our tests."], "caution": "Some of these results are doubtful; see the notes after them.", "values": {"host_band_gap_eV": 4.38, "stable_charges": [1, 0], "further_charges_may_be_stable": true, "transition_levels": [{"charges": "+1/0", "above_valence_band_eV": 4.35, "below_conduction_band_eV": 0.02, "kind": "shallow donor"}], "formation_energy_with_fermi_level_at_valence_band_top_eV": {"+1": -3.99, "0": 0.36}, "formation_energy_with_fermi_level_in_mid_gap_eV": -1.81, "growth_for_these_energies": {"favours_the_defect": "most", "chemical_potentials_from_elements_at_0_K_eV": {"La": -0.76, "Sr": -0.43}, "in_equilibrium_with": ["the phases into which the crystal would decompose, in its place", "solid LaAlO₃ from the Materials Project", "solid SrLaAlO₄ from our own calculations", "solid LaAl₂ from the Materials Project", "solid La₂O₃ from the Materials Project"]}, "opposite_growth": {"chemical_potentials_from_elements_at_0_K_eV": {"La": -7.79, "Sr": -4.96}, "in_equilibrium_with": ["the phases into which the crystal would decompose, in its place", "O₂ gas at 1000 K and 1 bar", "solid LaAlO₃ from the Materials Project", "solid SrLaAlO₄ from our own calculations", "solid Sr₃Al₄O₉ (structure by analogy)"], "adds_to_formation_energy_eV": 2.5}}, "structure": {"cell": {"a": 3.751, "c": 20.582}, "sites": [["Sr", "2a", 0, 0, 0], ["La", "4e", 0, 0, 0.1801], ["Al", "4e", 0, 0, 0.4107], ["O", "2b", 0, 0, 0.5], ["O", "4e", 0, 0, 0.2992], ["O", "8g", 0, 0.5, 0.099]], "relaxed_in": "r²SCAN", "starting_structure": "a calculated one from the Materials Project"}, "ground_state": {"method": "r²SCAN", "program": "our DFT code", "energy_above_hull_meV_per_atom": 8, "magnetic_order": "none"}, "notes_on_the_results": {"notes": ["Aligned by the mean electrostatic potential, HSE06's valence-band top lies 0.78 eV below r²SCAN's, and its conduction-band bottom 0.28 eV above r²SCAN's, whose gap is 3.31 eV with the supercell's settings. Unless it is said below, a deep level stays put while those edges move, so its depth changes by that edge's shift.", "The level (+1/0) is shallow: no deeper state of its electron was found by a search that began in PBEsol, and a hydrogen-like model with a calculated band mass of 0.82 free-electron masses binds it by roughly 0.023 eV.", "At a charge of +1, it has 12 O at 2.60 to 2.74 Å and 8 Al at 3.25 Å, where Sr had 12 O at 2.65 to 2.77 Å and 8 Al at 3.23 Å.", "These energies put the crystal 8 meV per atom above its competing phases of other formulas, which is within the functional's error, so it is taken as level with them, which narrows the chemical potentials' range or fixes them.", "Where La has a partly filled d or f shell, its levels are less sure, since r²SCAN misplaces such a shell. Much of the conduction-band bottom lies on La, whose 4f levels r²SCAN misplaces, so the defect's levels are less sure than usual. At a charge of −1 the extra electrons spread widely from each of the search's usual starting structures that settled in PBEsol, whose conduction band lies too low. So four distorted starting structures were relaxed again at a k-point where that band lies 0.47 eV higher. None gave a settled structure with those electrons localised in the gap. A DX centre isn't ruled out.", "O₂ is taken as no richer than at 1000 K and 1 bar, and all else is at 0 K. With the Fermi level less than 3.99 eV above the valence-band top its energy is below zero, so it would form until it had pushed the Fermi level back.", "Only the nearest neighbours are listed, so longer bonds may be left out. HSE06 often makes so wide a gap too narrow, by a few tenths of an eV or, in the widest, by over 2 eV, so levels may lie further from one edge or both than is given, and one just inside the true gap may be missed. The edges' error also passes into the formation energies of charged states, and of those with a shallow or localised carrier."], "on_the_method": {"known_error": "This sort of defect wasn't checked systematically, but donors' levels deeper than 0.1 eV were 0.4 eV from measured ones on average, and anion vacancies' 0.6 eV; formation energies were 0.5 eV off for Schottky and Frenkel pairs, nearly all in halides, and a like calculation of neutral oxygen vacancies was 0.8 eV off."}}, "run_times": {"this_property": ["Our DFT code, r²SCAN single point (12 atoms, 72 k-points): 7 s on 4 vCPUs (Intel Xeon Platinum 8488C).", "Our DFT code, HSE06 single point with band energies (12 atoms, 49 k-points, bands at 4 k-points): 49 s on 16 vCPUs (AMD EPYC).", "Our DFT code, r²SCAN single point with band energies (12 atoms, 144 k-points, bands at 4 k-points): 8 s on 4 vCPUs (Intel Xeon).", "Our DFT code, r²SCAN DFPT Γ-point phonons, permittivity and Born charges with their ground state (12 atoms, 72 k-points, further k-points of its own for the field's response): 82 s on 4 vCPUs (Intel Xeon Platinum 8124M).", "pydefect, finite-size charge corrections, 10 runs: 2 to 5 s each on 4 vCPUs, summing to 31 s.", "Its runs, timed or not, include those on the perfect crystal, and any on an element, but not those behind its hull of competing phases."]}}